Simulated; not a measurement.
{"material": "amorphous Y₀.₈Sc₀.₂O₀.₉₁N₀.₃₉ on 4H-SiC", "family": "amorphous insulators on GaN and silicon carbide", "design": {"channel": "4H-SiC", "host": "Y", "guest": "Sc", "share": 0.2, "nitrogen": 0.3}, "what": "one cell of amorphous Y₀.₈Sc₀.₂O₀.₉₁N₀.₃₉", "formula": "Sc9Y36N17O42", "method": "Quenched from the melt with the learned potential PET-MAD, which also gave the vibrations, and relaxed with its cell in r²SCAN (our DFT code). The gap with vibrations is from one snapshot, so its difference from the gap at rest is noisy. A gap is at Γ. It passes over one filled level for every 20 anions, and up to as many empty ones that are spread over fewer than ten atoms. The optical permittivity is from r²SCAN in VASP.", "check_against_measurements": {"summary": "Barriers for holes were compared with 18 photoemission values from three groups, mostly of simple oxides on GaN. A change of insulator within one group's values was 0.63 eV off, against 1.03 eV for predicting no change, but among the metal oxides alone it was hardly better than predicting no change. Barriers for electrons failed the same check (1.6 eV off, no better than no change), and oxynitrides, the interface's own dipole and the other properties are unchecked.", "properties": {"barrier for holes": {"bar": "missed, with an error in a change of 0.63 eV, where 0.5 was allowed and predicting no change gives 1.03", "least_change_taken_as_resolved": "0.65 eV"}}, "failed": {"barrier for electrons": "an error in a change of 1.63 eV, against a bar of 0.50 and 1.60 for predicting no change"}}, "known_limit": "Against 12 measured cases on GaN and SiC, ten of this method's conduction edges were within about 0.8 eV, as often high as low. MgO's was about 3 eV too low, and that of an oxide of Al and Ti 1.5 eV too high. So a change in the barrier for electrons between insulators was no better than predicting none.", "caveats": ["By our own rule, a cell is partly crystallised if its cations' strongest Bragg peak is over half a perfect crystal's. Glassy ones have 0.15 to 0.4 of it, and some lie between.", "The hybrid's gaps of these glasses can miss those of real films by about 2 eV either way. Silica's is 9.9 eV against a measured 8.9 (Afanas'ev and Stesmans, 2000), and MgO's barriers on GaN are 2.3 eV for holes and 0.1 for electrons, against a measured 1.2 and 2.8 (Supardan and colleagues, 2019)."], "quench_ps": 13.8, "partly_crystallised": false, "density_g_cm3": 4.609, "optical_permittivity_zz": 4.647, "gap_ev": {"r2scan": 2.563, "hse06": 3.3, "dielectric_dependent_pbe0": 3.767, "dielectric_dependent_pbe0_with_vibrations": 3.471}, "cations": {"Sc": {"anions_around": 4.889, "median_bond_angstrom": 2.099}, "Y": {"anions_around": 5.694, "median_bond_angstrom": 2.304}}, "largest_force_left_ev_angstrom": 0.028, "structure_from_learned_potential": {"lattice_angstrom": [[11.772, 0.0, 0.0], [0.0, 11.772, 0.0], [0.0, 0.0, 11.772]], "sites_fractional": [["N", 0.2384, 0.4845, 0.9035], ["Sc", 0.4182, 0.0878, 0.0775], ["Y", 0.8122, 0.1451, 0.4], ["O", 0.7317, 0.2695, 0.5152], ["Sc", 0.5823, 0.4055, 0.9959], ["Y", 0.1437, 0.7772, 0.8183], ["O", 0.7619, 0.4567, 0.3087], ["Sc", 0.5705, 0.2422, 0.2159], ["O", 0.5057, 0.5944, 0.6181], ["O", 0.496, 0.4731, 0.8548], ["Y", 0.1735, 0.0319, 0.0135], ["O", 0.0933, 0.1988, 0.9726], ["N", 0.7055, 0.9785, 0.4438], ["O", 0.6049, 0.145, 0.6934], ["Y", 0.1483, 0.6463, 0.5605], ["Y", 0.9461, 0.6636, 0.3325], ["O", 0.328, 0.9223, 0.065], ["O", 0.4891, 0.0899, 0.2353], ["Y", 0.8529, 0.9217, 0.5641], ["O", 0.2856, 0.6158, 0.1207], ["O", 0.9598, 0.308, 0.4211], ["Y", 0.8143, 0.5949, 0.9688], ["O", 0.7266, 0.174, 0.2336], ["Y", 0.7992, 0.1834, 0.6798], ["N", 0.8417, 0.8189, 0.939], ["O", 0.6556, 0.6873, 0.0288], ["Y", 0.6296, 0.4625, 0.7165], ["O", 0.7724, 0.7528, 0.6091], ["O", 0.069, 0.9703, 0.8504], ["O", 0.9731, 0.0983, 0.2873], ["Y", 0.572, 0.9715, 0.635], ["Y", 0.6706, 0.8686, 0.0631], ["Y", 0.5427, 0.225, 0.5216], ["O", 0.4954, 0.5041, 0.1071], ["O", 0.2625, 0.5186, 0.3716], ["N", 0.3296, 0.7489, 0.8529], ["O", 0.1865, 0.394, 0.1356], ["Y", 0.8753, 0.3062, 0.9365], ["N", 0.7753, 0.9721, 0.737], ["Y", 0.6301, 0.1472, 0.8969], ["Y", 0.092, 0.4538, 0.78], ["O", 0.3955, 0.9558, 0.7024], ["N", 0.9293, 0.6046, 0.1429], ["N", 0.9817, 0.55, 0.4806], ["O", 0.51, 0.8235, 0.5197], ["Y", 0.0969, 0.2392, 0.1948], ["Sc", 0.8495, 0.1114, 0.1373], ["O", 0.7358, 0.5095, 0.5662], ["Y", 0.4116, 0.7483, 0.6765], ["Y", 0.2849, 0.9805, 0.5602], ["Sc", 0.7644, 0.8633, 0.3155], ["O", 0.3257, 0.0989, 0.9187], ["Y", 0.723, 0.7846, 0.7891], ["Y", 0.9573, 0.7989, 0.0845], ["N", 0.0511, 0.6409, 0.721], ["Y", 0.1096, 0.5431, 0.0469], ["O", 0.7615, 0.6923, 0.3513], ["O", 0.8305, 0.9281, 0.1669], ["Y", 0.5281, 0.9446, 0.3623], ["Y", 0.4099, 0.9204, 0.8823], ["N", 0.2635, 0.1571, 0.1444], ["N", 0.7465, 0.4368, 0.0445], ["N", 0.4362, 0.0705, 0.4808], ["N", 0.8115, 0.1158, 0.9647], ["Y", 0.4184, 0.482, 0.4766], ["Y", 0.0975, 0.1528, 0.7711], ["O", 0.0824, 0.9321, 0.1373], ["O", 0.7554, 0.5913, 0.79], ["Sc", 0.8835, 0.9773, 0.8736], ["O", 0.2178, 0.2889, 0.7882], ["O", 0.5535, 0.8317, 0.7762], ["Y", 0.879, 0.6081, 0.6415], ["Sc", 0.0547, 0.9323, 0.308], ["Y", 0.259, 0.2853, 0.9762], ["Sc", 0.8282, 0.4167, 0.4537], ["Y", 0.3465, 0.4617, 0.2182], ["Y", 0.3468, 0.4074, 0.7387], ["O", 0.2351, 0.7973, 0.6167], ["O", 0.4849, 0.3665, 0.6186], ["N", 0.6114, 0.8238, 0.2358], ["Y", 0.0687, 0.1474, 0.4679], ["Y", 0.629, 0.6749, 0.4911], ["O", 0.9244, 0.2794, 0.1258], ["N", 0.5239, 0.2445, 0.0412], ["Y", 0.2314, 0.787, 0.1453], ["N", 0.4593, 0.3175, 0.3469], ["N", 0.2314, 0.4796, 0.6071], ["O", 0.1043, 0.7634, 0.282], ["O", 0.9755, 0.4736, 0.9274], ["Sc", 0.854, 0.4324, 0.1742], ["Y", 0.1258, 0.4188, 0.4481], ["O", 0.1135, 0.7347, 0.0037], ["O", 0.5525, 0.9944, 0.9815], ["O", 0.9288, 0.8521, 0.3973], ["Y", 0.3826, 0.5977, 0.9559], ["O", 0.1805, 0.0071, 0.3937], ["O", 0.1817, 0.2635, 0.3633], ["Y", 0.6297, 0.6215, 0.212], ["Y", 0.3362, 0.1609, 0.332], ["O", 0.5217, 0.5862, 0.3631], ["O", 0.1759, 0.1153, 0.6124], ["O", 0.7076, 0.3157, 0.8269], ["O", 0.9573, 0.2786, 0.76], ["N", 0.9143, 0.0971, 0.5583]]}, "structure_after_r2scan": {"lattice_angstrom": [[11.549, 0.043, -0.18], [0.043, 11.821, 0.082], [-0.18, 0.082, 11.918]], "sites_fractional": [["N", 0.2421, 0.4874, 0.9065], ["Sc", 0.4204, 0.0818, 0.0791], ["Y", 0.8066, 0.1474, 0.399], ["O", 0.7287, 0.2698, 0.5136], ["Sc", 0.5798, 0.4062, 0.9983], ["Y", 0.1382, 0.7754, 0.8256], ["O", 0.7529, 0.4597, 0.3019], ["Sc", 0.5653, 0.247, 0.2141], ["O", 0.5032, 0.5986, 0.6169], ["O", 0.5023, 0.4811, 0.8566], ["Y", 0.17, 0.0352, 0.0155], ["O", 0.0938, 0.2062, 0.9726], ["N", 0.7072, 0.9767, 0.4394], ["O", 0.6057, 0.1444, 0.6919], ["Y", 0.1452, 0.646, 0.5655], ["Y", 0.9451, 0.6591, 0.3311], ["O", 0.3278, 0.921, 0.0628], ["O", 0.4922, 0.0926, 0.2362], ["Y", 0.858, 0.9215, 0.5623], ["O", 0.2907, 0.6182, 0.1211], ["O", 0.9525, 0.3098, 0.4177], ["Y", 0.8131, 0.5899, 0.9711], ["O", 0.7257, 0.1822, 0.2289], ["Y", 0.8048, 0.1812, 0.6773], ["N", 0.8409, 0.8203, 0.942], ["O", 0.6555, 0.6832, 0.038], ["Y", 0.6338, 0.4625, 0.7194], ["O", 0.7701, 0.7548, 0.6064], ["O", 0.0707, 0.9709, 0.8518], ["O", 0.9685, 0.0971, 0.2875], ["Y", 0.5729, 0.9727, 0.6357], ["Y", 0.669, 0.8651, 0.0641], ["Y", 0.54, 0.2288, 0.5259], ["O", 0.4998, 0.4984, 0.1131], ["O", 0.2547, 0.5186, 0.3733], ["N", 0.3282, 0.7501, 0.8522], ["O", 0.1968, 0.3925, 0.135], ["Y", 0.886, 0.3001, 0.9352], ["N", 0.783, 0.9725, 0.7341], ["Y", 0.6304, 0.1503, 0.8948], ["Y", 0.0937, 0.4529, 0.7841], ["O", 0.3948, 0.9571, 0.702], ["N", 0.9281, 0.5928, 0.144], ["N", 0.9782, 0.5489, 0.481], ["O", 0.5071, 0.8272, 0.5204], ["Y", 0.1023, 0.2412, 0.1904], ["Sc", 0.8481, 0.1108, 0.1398], ["O", 0.7309, 0.5089, 0.565], ["Y", 0.4116, 0.7519, 0.6794], ["Y", 0.2854, 0.979, 0.5557], ["Sc", 0.7638, 0.861, 0.3169], ["O", 0.3176, 0.0975, 0.9148], ["Y", 0.7294, 0.7859, 0.7864], ["Y", 0.9572, 0.7949, 0.0906], ["N", 0.0496, 0.6422, 0.7217], ["Y", 0.113, 0.5405, 0.0484], ["O", 0.7598, 0.6898, 0.3546], ["O", 0.8295, 0.9237, 0.1714], ["Y", 0.5278, 0.9469, 0.3637], ["Y", 0.4069, 0.9235, 0.8801], ["N", 0.2661, 0.1527, 0.1434], ["N", 0.75, 0.4273, 0.0366], ["N", 0.4386, 0.0718, 0.4808], ["N", 0.8117, 0.1122, 0.9663], ["Y", 0.4127, 0.4871, 0.4837], ["Y", 0.1161, 0.1512, 0.7725], ["O", 0.0768, 0.9356, 0.1339], ["O", 0.7581, 0.5929, 0.7892], ["Sc", 0.8859, 0.9779, 0.8764], ["O", 0.2266, 0.2939, 0.7929], ["O", 0.5565, 0.8345, 0.7791], ["Y", 0.8753, 0.6072, 0.6393], ["Sc", 0.0489, 0.9334, 0.3037], ["Y", 0.2703, 0.2862, 0.9813], ["Sc", 0.8202, 0.4186, 0.45], ["Y", 0.3526, 0.4679, 0.2272], ["Y", 0.3507, 0.4139, 0.7428], ["O", 0.2372, 0.7976, 0.6066], ["O", 0.4848, 0.3697, 0.6222], ["N", 0.6063, 0.8249, 0.237], ["Y", 0.0676, 0.1466, 0.4637], ["Y", 0.6232, 0.6781, 0.4909], ["O", 0.9257, 0.2746, 0.1246], ["N", 0.5126, 0.2459, 0.0362], ["Y", 0.2329, 0.7873, 0.1455], ["N", 0.4582, 0.3181, 0.3455], ["N", 0.231, 0.4797, 0.6081], ["O", 0.094, 0.7631, 0.267], ["O", 0.9784, 0.4721, 0.9255], ["Sc", 0.85, 0.4229, 0.1744], ["Y", 0.1228, 0.4169, 0.45], ["O", 0.1116, 0.7326, 0.006], ["O", 0.5532, 0.9967, 0.9802], ["O", 0.9323, 0.8483, 0.4006], ["Y", 0.3855, 0.6015, 0.9594], ["O", 0.1782, 0.0049, 0.3916], ["O", 0.1794, 0.2636, 0.362], ["Y", 0.6289, 0.6207, 0.2185], ["Y", 0.3377, 0.1623, 0.3313], ["O", 0.5108, 0.5877, 0.3625], ["O", 0.1787, 0.1158, 0.6095], ["O", 0.7154, 0.3116, 0.8185], ["O", 0.9652, 0.2703, 0.7598], ["N", 0.9134, 0.0963, 0.5517]]}, "run_times": ["r²SCAN and HSE06 on the channel's crystal in our DFT code (8 atoms): 8 s on 16 vCPUs (Intel Xeon).", "melt, quench and vibrations of the glass with PET-MAD, 6 runs (104 atoms): 663 to 1,874 s each on 4 vCPUs (AMD EPYC, Intel Xeon).", "r²SCAN relaxation of the glass in our DFT code, 6 runs (104 atoms): 215 to 1,528 s each on 16 vCPUs (Intel Xeon).", "levels of the glass in our DFT code, once with HSE06 and twice with dielectric-dependent PBE0, 6 runs (104 atoms): 352 to 509 s each on 16 vCPUs (Intel Xeon).", "melt and quench of the insulator on the channel with PET-MAD, 10 runs (273 atoms): 1,063 to 1,274 s each on 16 vCPUs (AMD EPYC, Intel Xeon).", "r²SCAN relaxation of the stack in our DFT code, 10 runs (369 atoms): 383 to 581 s each on 16 vCPUs (Intel Xeon)."]}